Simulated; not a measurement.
{"material": "amorphous Si₈₉Al₁₁ oxynitride with 56% N", "nominal_atomic_percent": {"Al": 4.37, "N": 33.77, "O": 26.54, "Si": 35.32}, "how_its_cells_were_made": "The learned potential PET-MAD-S 1.6 cooled 6 melts of about 102 atoms (starting temperature 3600 to 4200 K) at 79 to 91 K/ps, with its pressure corrected to DFT's, to 45% of their starting temperature, and then to 300 K in a few ps. VASP, in r²SCAN+rVV10 without spin, then relaxed each glass's atoms and volume at 0 K. Springs kept the hot anions from pairing. So fast a quench leaves more disorder than a real glass has, and the composition may really crystallise or unmix.", "cell": "Number 5 of 6. One cell's values scatter about the glass's.", "atoms_in_the_cell": {"Al": 4, "N": 34, "O": 27, "Si": 36}, "structure": {"method": "A learned potential's quench, last relaxed in r²SCAN+rVV10 by our DFT code.", "cubic_cell_side_angstrom": 10.631, "positions_angstrom": {"Al": [[2.39, 2.83, 9.08], [2.71, 1.38, 3.98], [10.38, 3.52, 5.29], [4.15, 0.8, 0.21]], "N": [[4.18, 8.3, 3.53], [6.19, 0.54, 5.84], [9.85, 9.6, 9.85], [6.39, 3.92, 4.31], [9.68, 4.83, 3.67], [5.73, 0.5, 9.96], [6.02, 8.99, 7.89], [5.79, 5.58, 8.35], [9.49, 5.23, 0.71], [3.52, 9.81, 9.53], [0.48, 3.73, 1.73], [6.8, 3.01, 9.69], [7.95, 7.39, 10.2], [9.71, 10.07, 4.0], [1.62, 1.12, 8.47], [0.7, 1.93, 3.85], [6.76, 5.39, 0.33], [3.3, 2.45, 10.63], [1.98, 10.4, 3.35], [7.91, 3.41, 1.89], [5.21, 7.79, 10.19], [2.49, 6.92, 5.38], [10.42, 6.61, 5.36], [3.42, 2.19, 5.48], [3.03, 4.01, 7.69], [6.84, 9.36, 3.71], [8.55, 4.86, 8.84], [3.88, 6.96, 7.75], [1.84, 6.51, 2.99], [4.09, 10.04, 1.42], [4.18, 0.49, 7.52], [5.42, 3.17, 1.68], [1.54, 4.28, 4.72], [4.41, 0.31, 4.11]], "O": [[3.35, 4.98, 1.15], [2.96, 7.69, 0.92], [4.66, 4.99, 5.96], [1.21, 7.0, 7.67], [8.23, 9.49, 6.23], [8.62, 7.47, 3.6], [0.09, 8.91, 6.34], [10.51, 0.43, 1.57], [8.32, 0.98, 0.09], [2.9, 2.85, 2.7], [6.92, 3.54, 7.03], [7.54, 0.63, 8.14], [8.76, 2.85, 5.29], [6.11, 6.8, 4.57], [8.57, 9.38, 1.65], [6.26, 7.43, 2.0], [10.28, 4.53, 6.86], [6.84, 1.38, 3.29], [9.76, 2.37, 8.31], [4.2, 5.59, 3.55], [9.32, 7.49, 7.99], [0.99, 2.6, 6.47], [10.13, 0.66, 6.46], [2.45, 9.23, 7.11], [0.61, 3.98, 9.46], [8.0, 5.5, 5.61], [1.28, 6.04, 0.21]], "Si": [[5.37, 7.38, 8.49], [10.5, 7.41, 6.86], [9.39, 4.24, 2.12], [9.05, 8.32, 9.35], [9.04, 6.15, 4.5], [4.5, 0.96, 5.92], [7.59, 3.89, 5.58], [9.92, 4.0, 8.3], [6.15, 0.22, 4.15], [6.63, 2.94, 2.94], [7.17, 1.29, 9.61], [3.28, 6.93, 3.88], [0.28, 1.53, 7.53], [2.36, 6.28, 1.37], [6.45, 7.07, 0.46], [8.5, 9.08, 3.23], [6.7, 3.73, 0.64], [0.37, 0.35, 3.14], [2.44, 3.39, 6.15], [3.76, 3.41, 1.33], [5.87, 7.98, 3.47], [3.93, 8.78, 0.26], [4.27, 5.27, 7.51], [7.01, 10.2, 7.0], [2.55, 7.6, 6.95], [2.69, 10.47, 8.13], [9.34, 10.42, 0.6], [5.41, 5.31, 4.58], [1.19, 6.03, 4.58], [3.55, 9.83, 3.03], [0.4, 4.7, 0.32], [6.95, 4.28, 8.47], [9.7, 9.96, 5.71], [8.32, 5.71, 10.28], [1.32, 3.32, 3.13], [5.07, 10.21, 8.72]]}}, "density": {"method": "The volume that VASP's r²SCAN+rVV10 gave after the learned potential's quench.", "known_error": "It was 4% from the measured density (root mean square) in 45 oxide glasses and dense films.", "g_per_cm3": 2.8}, "thermal_conductivity": {"method": "Calculated by the harmonic theory of Allen and Feldman, in r²SCAN+rVV10 without spin, by our plane-wave PAW DFT code. That relaxed the cell's atoms again at its volume, to 0.003 eV/Å, and found its force constants by perturbation theory, at 500 eV and Γ. They were interpolated to 4×4×4 wavevectors, with the long-ranged forces of the Born charges. A mode's diffusivity sums its couplings to the others by the heat flux, and we gave that sum's delta function a Gaussian's standard deviation of 1.7 meV, which is four spacings of the lower half of the modes. The modes have Bose–Einstein statistics, and the structure is frozen at every temperature. Anharmonicity, the long free paths of sound waves, any electrons' heat and a film's interfaces are left out.", "known_error": "It usually reads low, and it failed its check on films. For about 55 bulk oxide glasses at room temperature, it gave a median 0.8 of the measured value, and 0.65 to 1.1 for eight in ten. About a quarter of those were measured as diffusivities, which we multiplied by our own heat capacities. For 19 oxide and nitride films the median was 0.8 too, but that range was 0.5 to 1.6, and it predicted the changes between one laboratory's films no better than assuming none. In–Zn and In–Ga–Zn oxides read 0.45 to 0.75, and no oxide of Hf or Zr could be checked. Other temperatures are nearly unchecked, and the cold values can be much lower still, as Si₃N₄'s was at 100 K.", "cautions": ["Some of these results are doubtful; see the notes after them."], "at_300_k_w_per_m_k": 1.25, "along_x_y_and_z_at_300_k_w_per_m_k": [1.21, 1.19, 1.34], "by_temperature_w_per_m_k": {"100 K": 0.482, "150 K": 0.76, "200 K": 0.97, "250 K": 1.13, "300 K": 1.25, "400 K": 1.41, "500 K": 1.51, "600 K": 1.57}, "notes_on_the_results": {"cautions": ["In this cell, halving or doubling the Gaussian changes the value at 100 K by 10%."]}}, "dielectric_response": {"method": "Perturbation theory in r²SCAN+rVV10 by our DFT code, on a shifted 2×2×2 mesh, with the ions' part from the harmonic modes at Γ. One soft mode can dominate that part in a cell.", "known_error": "These weren't themselves checked against measurements. In 356 oxide cells both constants were a median 2% above those of a method in VASP, whose static constant erred by about 25% against measured oxides. That one was 1.6 to 1.8 times too high for five of nine films with much La or Zr, and only 0.4 to 0.6 of the four highest measured constants, those of Nb₂O₅, SrTa₂O₆, LaLuO₃ and a bismuth borate.", "electronic_dielectric_constant": 3.27, "static_dielectric_constant": 6.92, "mean_born_charges_e": {"Al": 2.72, "N": -2.26, "O": -1.9, "Si": 3.26}}, "run_times": ["r²SCAN+rVV10 relaxation, perturbation theory with a field and Allen–Feldman sums in our DFT code (101 atoms): 433 s on 16 vCPUs (AMD EPYC)."]}